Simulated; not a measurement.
{"formula": "AgMgGaF6", "space_group": "P-31c", "property": "point defect", "of": {"defect": "Ga vacancy"}, "method": {"name": "r²SCAN supercell at one k-point, searched from several starting structures in PBEsol, corrected for its size, and set against HSE06's band edges", "program": "VASP 6.6.1, with our DFT code for the band edges and the permittivity, and pydefect 0.10.1 for the correction"}, "notes": ["Only the nearest neighbours are listed, so longer bonds may be left out.", "The remaining notes are on the crystal's structure and ground state.", "r²SCAN puts Cu's and Ag's filled d levels too high, so such a compound's gap is typically 1 to 2 eV too narrow, and can close."], "caution": "Some of these results are doubtful; see the notes after them.", "values": {"stable_charges": null, "transition_levels": null, "formation_energy_with_fermi_level_at_valence_band_top_eV": null, "formation_energy_with_fermi_level_in_mid_gap_eV": null}, "structure": {"cell": {"a": 5.202, "c": 10.284}, "sites": [["Ag", "2b", 0, 0, 0], ["Mg", "2c", "1/3", "2/3", 0.25], ["Ga", "2d", "2/3", "1/3", 0.25], ["F", "12i", 0.0132, 0.3806, 0.6482]], "relaxed_in": "r²SCAN", "starting_structure": "a calculated one from the Alexandria database"}, "ground_state": {"method": "r²SCAN", "program": "our DFT code", "energy_above_hull_meV_per_atom": 28, "magnetic_order": "none"}, "notes_on_the_results": {"notes": ["Charges from +1 to −3 were calculated, in a supercell of 72 atoms whose images lie 10.3 Å apart. There, at one mean-value k-point, away from Γ, VASP relaxed 30 defect structures with PBEsol, and then, with r²SCAN, the best at each charge that the defect held. A relaxation stops, often at its first step in the second functional, once it is predicted to gain under 4 meV more in the first or 8 meV in the second, and that gain is counted. One that runs out of steps may have up to 50 meV left. The size correction (after Kumagai and Oba) uses a static permittivity of 5.6.", "The band edges are HSE06's, by our DFT code, 4.6 eV apart. Aligned by the mean electrostatic potential, HSE06's valence-band top lies 1.13 eV below r²SCAN's, and its conduction-band bottom 0.55 eV above r²SCAN's, whose gap is 2.88 eV with the supercell's settings. Unless it is said below, a deep level stays put while those edges move, so its depth changes by that edge's shift.", "The defect's levels aren't settled, since at a charge of 0 a run didn't finish or didn't settle.", "The study goes on without counting those runs of the defect, so none of the numbers below is settled. As the Fermi level rises through the gap, the defect's charge goes from 0 to −1, then −2, then −3. (0/−1) isn't settled: at a charge of 0, a state that holds its hole may be missing. (−1/−2) lies 1.93 eV above the valence-band top and 2.63 eV below the conduction-band bottom. (−2/−3) lies 3.92 eV above the valence-band top and 0.64 eV below the conduction-band bottom. It isn't known whether the defect can turn positive.", "At a charge of −3, its 6 nearest F (at first 1.90 Å away) move about 0.4 Å outwards. At a charge of −2, with one unpaired electron and 59% of the atoms' spin on four Ag, its 6 nearest F (at first 1.90 Å away) move about 0.35 Å outwards. At a charge of −1, one Ag atom nearby moves 1.0 Å towards the site, and then has 4 F at 2.14 to 2.37 Å, while 2 other Ag atoms move 0.7 Å towards the site.", "Formation energy, not settled: 0.70 eV with the Fermi level in mid-gap (3.09 eV or less at the valence-band top and −4.49 eV at the conduction-band bottom), under the conditions of growth that favour the defect most, with a chemical potential, counted from the element at 0 K, of −7.17 eV for Ga, in equilibrium with solid GaF₃ from the Materials Project, solid MgF₂ from the Materials Project, solid Ag₂MgGaF₇ (structure by analogy) and solid AgF₂ from the Materials Project. Under the conditions that favour it least, it costs 2.95 eV more. Where the energy is below zero, the defect would form until it had moved the Fermi level. These energies put the crystal 28 meV per atom above its competing phases of other formulas, which is within the functional's error, so it is taken as level with them, which narrows the chemical potentials' range or fixes them.", "At a charge of −1 the defect can capture an electron from the conduction-band bottom, which frees 2.63 eV. Its luminescence isn't settled, since its levels aren't, so these numbers are only for information. The atoms then move, by 4.2 amu^½ Å in mass-weighted distance, and give 0.38 eV to phonons, so the emission peaks at 2.25 eV. Of that relaxation, 0.26 eV is the correction for the cell's size, mostly for the ions' polarisation beyond it. The motion and its forces are only those within the cell. By the forces that set off that motion, the phonons' mean energy is 40 meV, and so the Huang–Rhys factor is 9.5. That makes the band 0.29 eV wide at half its height in the cold, and 0.36 eV at 300 K. The two states' parabolas cross 3.4 eV up, which is the classical barrier to capture without light. Any error in HSE06's gap passes into these energies.", "At a charge of +1, 0 and −1 at least one starting structure didn't settle, or rearranged the whole cell, and is left out. At a charge of −1 or above, the vacancy's holes can bond the anions around it in many ways. So further starting structures brought those anions together, or moved one towards the empty site. The most promising new structures, if any, were also relaxed in r²SCAN, and count where it finds them clearly lower. A still lower one isn't ruled out. Not every starting structure settled in the search for a distortion that traps a hole at a charge of −3, so a lower state at a charge of −2 may have been missed.", "These further numbers aren't settled. By r²SCAN's own states, at +1, 0, −1, −2 and −3, (0/−1) lies 0.08 eV inside the valence band. A carrier in a wide orbital is counted from its band edge there, and moves with it from r²SCAN to HSE06. The energy of so spread a hole depends on the cell. At its one k-point, the perfect crystal's highest filled level lies 0.03 eV below the valence-band top. At a charge of −2 the search for a trapped hole found one that is bound by 4.83 eV, but without the hole that structure relaxes in PBEsol to 0.37 eV below the counted one at −3."], "on_the_method": {"known_error": "This sort of defect wasn't checked systematically, but donors' levels deeper than 0.1 eV were 0.4 eV from measured ones on average, and anion vacancies' 0.6 eV; formation energies were 0.5 eV off for Schottky and Frenkel pairs, nearly all in halides, and a like calculation of neutral oxygen vacancies was 0.8 eV off."}}, "run_times": {"this_property": ["Our DFT code, r²SCAN single point, 2 runs (18 atoms): 8 s (48 k-points) and 14 s (196 k-points) on 4 vCPUs (AMD EPYC).", "Our DFT code, HSE06 single point with band energies (18 atoms, 48 k-points, bands at 2 k-points): 78 s on 16 vCPUs (Intel Xeon).", "Our DFT code, r²SCAN single point with band energies (18 atoms, 108 k-points, bands at 4 k-points): 12 s on 4 vCPUs (AMD EPYC).", "Our DFT code, r²SCAN DFPT Γ-point phonons, permittivity and Born charges with their ground state (18 atoms, 75 k-points, further k-points of its own for the field's response): 42 s on 16 vCPUs (AMD EPYC).", "pydefect, finite-size charge corrections, 34 runs: 1 to 4 s each on 4 vCPUs, summing to 75 s.", "Its runs, timed or not, include those on the perfect crystal, and any on an element, but not those behind its hull of competing phases."]}}